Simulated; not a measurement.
{"formula": "Fe3Co", "space_group": "Cmmm", "property": "relaxed structure and formation energy", "method": {"name": "r²SCAN", "program": "dft", "known_error": "On magnetic metals in our tests, it missed measured formation enthalpies by 0.08 eV per atom and volumes by 2% on average. Its competing phases and elements may have used one too. Put on one zero, their energies agreed within 0.13 meV per atom in nine of ten, but about one magnetic run in fifty ended in another state."}, "notes": ["A learned potential took the relaxation's first steps, and DFT finished it. No distortion of lower symmetry was looked for, except any that an order of spins or orbitals brings, so the crystal may be unstable against one.", "The hull is built from a list of measured and predicted phases of these elements, in the same method. Most of those were relaxed by a learned potential and then loosely by DFT, which in a few left the potential's cell as it was.", "In our tests the cohesive energies of 22 transition metals missed by 0.4 eV per atom on average, and a compound carries its elements' errors in proportion.", "The states at the Fermi level are averaged over about 0.1 eV.", "A label such as Fe1 counts that element's sites, in the structure's order.", "The formation energy is relative to ferromagnetic bcc Fe and ferromagnetic fcc Co (lower in r²SCAN than its usual form).", "r²SCAN puts the magnetic metals Cr, Fe and Co too low in energy beside many of their compounds, so one that has been made can seem unstable, most of all where that element is among its competing phases. In our tests, the formation energies of CoSb, Co₂P, Zr₂Co, HfCo₂, FeGe, FeSi and Cr₃Si lay about 0.1 to 0.2 eV per atom above measured ones, but those of Pt's alloys with Cr or Fe (CrPt₃, FePt, FePt₃ and Fe₃Pt) lay about as far below.", "r²SCAN can give a metal moments that are too large, or that the real one lacks, and can choose the wrong order."], "structure": {"cell": {"a": 5.706, "b": 11.34, "c": 2.835}, "sites": [["Fe", "4e", 0.25, 0.25, 0], ["Fe", "4g", 0.2448, 0, 0], ["Fe", "4j", 0, 0.3758, 0.5], ["Co", "4j", 0, 0.1258, 0.5]], "relaxed_in": "r²SCAN", "before_relaxation": {"source": "a calculated one from the Alexandria database", "space_group": "Cmmm", "cell": {"a": 5.703, "b": 11.383, "c": 2.848}, "sites": [["Fe", "4e", 0.25, 0.25, 0], ["Fe", "4g", 0.2484, 0, 0], ["Fe", "4j", 0, 0.3749, 0.5], ["Co", "4j", 0, 0.125, 0.5]]}}, "values": {"formation_energy_eV_per_atom": -0.127, "energy_above_hull_meV_per_atom": 4, "cohesive_energy_eV_per_atom": 4.81, "band_gap_eV": 0.0, "states_at_fermi_level_per_eV_per_atom": 0.38, "unenhanced_sommerfeld_coefficient_mJ_per_K2_per_mol_of_atoms": 0.89, "density_g_per_cm3": 8.2, "volume_Å3_per_atom": 11.47, "magnetic_order": "ferromagnetic", "kind_of_order_is_decided_in_this_method": true, "net_moment_μB_per_formula_unit": 9.78, "dimensions_of_bonding": 3, "is_polar": false, "nearest_neighbours_Å": {"Fe–Co": 2.45, "Fe–Fe": 2.47}, "neighbours": {"Fe1": "4 Co at 2.46 Å and 10 Fe (4 at 2.47, 4 at 2.84 and 2 at 2.85 Å)", "Fe2": "4 Co at 2.45 Å and 10 Fe (4 at 2.47 and 6 at 2.79 to 2.91 Å)", "Fe3": "11 Fe (8 at 2.47, 1 at 2.82 and 2 at 2.84 Å) and 3 Co (1 at 2.84 and 2 at 2.85 Å)", "Co": "11 Fe (8 at 2.45 to 2.46 and 3 at 2.84 to 2.85 Å) and 3 Co (2 at 2.84 and 1 at 2.85 Å)"}, "lowest_mixture_of_other_formulas": [{"formula": "Fe5Co2", "space_group": "R-3m", "share_of_atoms": 0.583, "formation_energy_eV_per_atom": -0.146, "structure_is_from": "Alexandria"}, {"formula": "Fe4Co", "space_group": "I4/mmm", "share_of_atoms": 0.417, "formation_energy_eV_per_atom": -0.109, "structure_is_from": "Alexandria"}], "energy_above_that_mixture_meV_per_atom": 4}, "measured": ["Measured on Fe3Co (phase not stated): saturation moment per atom 2.5 μB (approximate peak value of Fe-Co alloys near this composition).", "Measured on Fe0.75Co0.25 (alloy, Im-3m): saturation moment per atom 2.45 μB (magnetization)."], "notes_on_the_results": {"notes": ["Another structure of this formula, one from the Materials Project in space group P4/mmm, lies 2 meV per atom above the crystal, which counts as a tie, and has nearly the same volume."]}, "run_times": {"relaxation_and_ground_state": ["The learned potential PET-OMat, first guess at the structure, which DFT may not use (8 atoms): 10 s on 4 vCPUs (AMD EPYC).", "r²SCAN single point, 9 runs (8 atoms): from 8 s (120 k-points, spin-polarised) to 21 s (504 k-points, spin-polarised, light settings) on 4 vCPUs (AMD EPYC), summing to 2.2 min.", "r²SCAN single point, 28 runs (spin-polarised): from 8 s (8 atoms, 504 k-points, light settings) to 28 s (16 atoms, 256 k-points, light settings) on 16 vCPUs, summing to 7.1 min.", "r²SCAN relaxation, 5 runs (spin-polarised): from 13 s (8 atoms, 864 k-points, 5 steps) to 31 s (16 atoms, 200 k-points, 8 steps) on 16 vCPUs (AMD EPYC), summing to 95 s.", "r²SCAN single point, with its SCF unconverged (8 atoms, 504 k-points, spin-polarised, light settings): 2.6 min on 4 vCPUs (AMD EPYC).", "r²SCAN single point, 2 runs (8 atoms, 504 k-points, spin-polarised, light settings): 64 to 72 s each on 16 vCPUs (AMD EPYC).", "r²SCAN single point with band energies (8 atoms, 864 k-points, bands at 335 k-points, spin-polarised): 31 s on 16 vCPUs (AMD EPYC).", "Together these used 3.4 vCPU-hours."]}}